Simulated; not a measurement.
{"formula": "CuPuGeTe3", "space_group": "P2_1/m", "property": "electric field gradients and quadrupole couplings", "method": {"name": "r²SCAN+rVV10", "program": "dft", "known_error": "In our tests on 74 crystals, none a known magnet or with a U, 83 quadrupole couplings lay typically 10% from the measured ones, but small ones can be far off, and in four salts with nearly degenerate d orbitals Fe's Mössbauer splittings were mostly 1.6 to 3 times too large."}, "notes": ["The gradients are for atoms at rest. Vzz is the tensor's principal value of largest size. A coupling is the size of eQVzz/h, for the isotope's tabulated quadrupole moment Q (Stone, IAEA, INDC(NDS)-0833, 2021). A site's number counts its element's sites in the structure's order.", "Spin–orbit coupling is left out, which can move the gradients at and beside Pu and Te. In our tests it moved some heavy elements' by next to nothing, and Bi's in Bi₂Se₃ by over half.", "The gradients are those of the magnetic state, whose order, uneven filling of the orbitals or slight distortion can give a site a gradient or an asymmetry that the structure's symmetry forbids. Where it makes a site's atoms differ, the largest is given. An NQR line leaves out the hyperfine field of that order, which would split it.", "The remaining notes are on the crystal's structure and ground state.", "A partly filled 5f shell has several states in r²SCAN, and a calculation can end in one that is up to 0.1 eV per atom above the lowest, with another gap and another ranking of the magnetic orders.", "r²SCAN+rVV10 can choose the wrong magnetic order, or give one to a crystal that really has none."], "caution": "Some of these results are doubtful; see the notes after them.", "values": {"sites": {"Cu": {"Vzz_1e21_V_per_m2": 1.59, "asymmetry": 0.47, "Vzz_axis": "along c (towards a neighbouring Te)", "isotope": "63Cu", "quadrupole_coupling_size_MHz": 8.48, "highest_NQR_line_MHz": 4.4}, "Pu": {"Vzz_1e21_V_per_m2": null}, "Ge": {"Vzz_1e21_V_per_m2": -4.54, "asymmetry": 0.55, "isotope": "73Ge", "quadrupole_coupling_size_MHz": 21.5, "highest_NQR_line_MHz": 3.5}, "Te1": {"Vzz_1e21_V_per_m2": 3.63, "asymmetry": 0.92}, "Te2": {"Vzz_1e21_V_per_m2": 6.92, "asymmetry": 0.09}, "Te3": {"Vzz_1e21_V_per_m2": 10.5, "asymmetry": 0.73}}}, "structure": {"cell": {"a": 8.833, "b": 4.141, "c": 9.135, "beta": 101.55}, "sites": [["Cu", "2e", 0.0668, 0.25, 0.0636], ["Pu", "2e", 0.1639, 0.25, 0.7343], ["Ge", "2e", 0.6516, 0.25, 0.6462], ["Te", "2e", 0.1125, 0.25, 0.3639], ["Te", "2e", 0.5801, 0.25, 0.3295], ["Te", "2e", 0.7639, 0.25, 0.9907]], "relaxed_in": "r²SCAN+rVV10", "starting_structure": "a calculated one from the Alexandria database"}, "ground_state": {"method": "r²SCAN+rVV10", "program": "dft", "energy_above_hull_meV_per_atom": 72, "magnetic_order": "antiferromagnetic"}, "notes_on_the_results": {"notes": ["In 10²¹ V/m², Vzz comes out as −15.1 (asymmetry 0.28) at Pu. That isn't given as a value, since the f shell may be partly filled, and this calculation can't be relied on for which of its orbitals are filled.", "By Löwdin's projections, Cu's d orbitals hold 9.80 electrons, and dxy + dx²−y² − (dxz + dyz)/2 − dz² is 0.00, with z along the axis of Vzz. These counts move charge from anions to cations, so they compare only between sites with like neighbours, and to about 0.03 electron. A positive imbalance makes Vzz more positive, but uneven p orbitals, which aren't counted, often outweigh it.", "Where the asymmetry is near 1, Vzz's sign and axis say little.", "The remaining notes are on the crystal's structure and ground state.", "The ground state's moments on plutonium are the spins alone, without the orbital moments that spin–orbit coupling brings. The real moments on plutonium, and their order, may be quite different, or they may vanish.", "The ground state's band edges weren't searched for again with spin–orbit coupling, so its gap with that may be too wide.", "In r²SCAN+rVV10, a gap as narrow as this crystal's is often half the real one, or less."]}, "run_times": {"this_property": ["r²SCAN+rVV10 single point with electric field gradients (24 atoms, 56 k-points, spin-polarised): 8.3 min on 16 vCPUs (Intel Xeon).", "r²SCAN+rVV10 single point (24 atoms, 56 k-points, spin-polarised): 6.2 min on 16 vCPUs (Intel Xeon).", "Together these used 3.9 vCPU-hours."]}}